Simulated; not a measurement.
{"formula": "CuGaOS", "space_group": "P2_1/c", "property": "refractive index and optical absorption", "method": {"name": "r²SCAN by independent particles, moved to HSE06's gap, without excitons, local fields, phonons or spin–orbit coupling", "program": "dft", "known_error": "In our tests on 54 crystals with direct gaps over 1.2 eV, it missed the refractive index measured below the gap by 3% on average, while Abbe numbers were about a quarter too high, and absorption near the edge was often only half the measured."}, "notes": ["The onsets share the error of HSE06's gap. In our tests on 80 compounds of Cu or Ag, HSE06 missed the measured gap by 0.35 eV on average, and was usually too narrow.", "The remaining notes are on the crystal's structure and ground state.", "r²SCAN puts Cu's and Ag's filled d levels too high, so such a compound's gap is typically 0.6 to 1.1 eV too narrow, and can close."], "caution": "Some of these results are doubtful; see the notes after them.", "values": {"refractive_index_at_long_wavelengths": 2.34, "electronic_permittivity": 5.5, "refractive_index_at_589_nm": 2.46, "refractive_index_at_589_nm_by_polarisation": {"along b": 2.21, "at 6° from c": 2.29, "nearly perpendicular to the bc plane": 2.84}, "birefringence_at_long_wavelengths": 0.201, "birefringence_at_589_nm": 0.632, "abbe_number": null, "onset_of_direct_absorption_at_1_per_μm_eV": 1.37, "onset_above_band_gap_eV": 0.03, "onset_of_direct_absorption_at_10_per_μm_eV": 2.96, "direct_absorption_at_589_nm_per_μm": 4.1, "efficiency_of_an_ideal_solar_cell_0.5_μm_thick_by_direct_absorption_percent": 31.8}, "structure": {"cell": {"a": 8.684, "b": 5.255, "c": 5.885, "beta": 86.36}, "sites": [["Cu", "4e", 0.0229, 0.2453, 0.4939], ["Ga", "4e", 0.3911, 0.0846, 0.6726], ["O", "4e", 0.468, 0.1906, 0.3785], ["S", "4e", 0.1461, 0.5138, 0.2384]], "relaxed_in": "r²SCAN", "starting_structure": "a calculated one from the Open Quantum Materials Database"}, "ground_state": {"method": "r²SCAN", "program": "dft", "energy_above_hull_meV_per_atom": 90, "magnetic_order": "none"}, "notes_on_the_results": {"notes": ["Every transition is moved up by 0.90 eV, which makes the least direct gap 1.34 eV, as in HSE06. That is also its band gap.", "The transition across r²SCAN's least direct gap, at Γ, is weak: its Kane energy 2|p|²/m is 0.64 eV, as a mean over polarisations. The first transition at that point whose mean Kane energy is 1 eV or more lies 0.81 eV higher.", "Some polarisation reaches 1 per μm at 1.34 eV, and at 1.80 eV all of them do, a spread of 0.47 eV.", "Up to 8 eV, the mean ε₂, smoothed, has peaks of 3.6 at 4.1 eV and 4.9 at 5.6 eV.", "Light of 589 nm lies above the direct gap, so the index there is the real part of a complex one, which we haven't tested and which can change fast with the wavelength. The mean index rises by 0.0393 from 656 to 486 nm, for an Abbe number of 37.2, which doesn't count, since the crystal absorbs at or near those wavelengths.", "Sunlight (AM1.5G) offers 35.1 mA/cm² above the band gap of 1.34 eV, of which a film 500 nm thick on a mirror, with no reflection at its front, absorbs 33.3. With only the radiative loss of a perfect absorber with that gap, a film's efficiency would be 31.8%. That is as uncertain as the absorption near the edge.", "The shift exceeds the gap that it corrects, so the strength of the absorption near the edge is uncertain."]}, "run_times": {"this_property": ["HSE06 single point (16 atoms, 75 k-points): 2.1 min on 16 vCPUs (Intel Xeon).", "r²SCAN single point with independent-particle optics, 2 runs (16 atoms, 120 k-points): 49 s (1 k-point for the optics, 20 empty bands) and 22 min (55 empty bands) on 4 vCPUs (Intel Xeon).", "Together these used 2.1 vCPU-hours."]}}